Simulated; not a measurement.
{"formula": "Pt3Ge2Si2", "space_group": "C2/m", "property": "electric field gradients and quadrupole couplings", "method": {"name": "r²SCAN", "program": "dft", "known_error": "These runs use's own PAW data, which differ from the ground state's."}, "notes": ["The gradients are for atoms at rest. Vzz is the tensor's principal value of largest size. A coupling is the size of eQVzz/h, for the isotope's tabulated quadrupole moment Q (Stone, IAEA, INDC(NDS)-0833, 2021). A site's number counts its element's sites in the structure's order.", "Spin–orbit coupling is left out, which can move the gradients at and beside Pt. In our tests it moved some heavy elements' by next to nothing, and Bi's in Bi₂Se₃ by over half."], "caution": "Some of these results are doubtful; see the notes after them.", "values": {"sites": {"Pt1": {"Vzz_1e21_V_per_m2": -10.0, "asymmetry": 0.31, "Vzz_axis": "towards a neighbouring Si"}, "Pt2": {"Vzz_1e21_V_per_m2": -10.4, "asymmetry": 0.65, "Vzz_axis": "at 58° to its shortest bond (to Si)"}, "Ge": {"Vzz_1e21_V_per_m2": 9.76, "asymmetry": 0.04, "isotope": "73Ge", "quadrupole_coupling_size_MHz": 46.2, "highest_NQR_line_MHz": 7.71}, "Si": {"Vzz_1e21_V_per_m2": -2.0, "asymmetry": 0.69}}}, "structure": {"cell": {"a": 12.292, "b": 3.781, "c": 5.123, "beta": 102.46}, "sites": [["Pt", "2a", 0, 0, 0], ["Pt", "4i", 0.1975, 0, 0.7856], ["Ge", "4i", 0.4483, 0, 0.2722], ["Si", "4i", 0.1877, 0, 0.3088]], "relaxed_in": "r²SCAN", "starting_structure": "a calculated one from the Alexandria database"}, "ground_state": {"method": "r²SCAN", "program": "dft", "energy_above_hull_meV_per_atom": 67, "magnetic_order": "none"}, "notes_on_the_results": {"notes": ["By Löwdin's projections in the DFT code, Pt1's d orbitals hold 8.92 electrons, and dxy + dx²−y² − (dxz + dyz)/2 − dz² is −0.02, with z along the axis of Vzz; Pt2's d orbitals hold 8.94 electrons, and dxy + dx²−y² − (dxz + dyz)/2 − dz² is +0.01, with z along the axis of Vzz. These counts move charge from anions to cations, so they compare only between sites with like neighbours, and to about 0.03 electron. A positive imbalance makes Vzz more positive, but uneven p orbitals, which aren't counted, often outweigh it.", "The gradient at Pt1 and Pt2 is what is left of large parts that cancel.", "At Ge and Si, a coarser mesh of k-points may change the gradient by up to a quarter, or by 0.04 × 10²¹ V/m² where it is small.", "We haven't compared a gradient at Pt1 and Pt2 with measurement, so the known error doesn't cover it."]}, "run_times": {"this_property": ["r²SCAN single point with electric field gradients (7 atoms, 3,600 k-points): 42 s on 16 vCPUs (Intel Xeon).", "r²SCAN single point with electric field gradients on a coarser k-mesh as a check (7 atoms, 1,600 k-points): 48 s on 4 vCPUs (Intel Xeon).", "r²SCAN single point (7 atoms, 800 k-points): 12 s on 16 vCPUs (AMD EPYC).", "Together these used 18 vCPU-minutes."]}}